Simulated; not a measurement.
{"formula": "Ba2Au4GeSb3", "space_group": "P-4m2", "property": "plasma frequency and Fermi velocity", "method": {"name": "r²SCAN+rVV10", "program": "The DFT code and BoltzTraP2 26.3.1", "known_error": "In our tests on 28 metals, its plasma frequencies missed the measured ones by 13% in the median and were mostly too high, most of all in the magnets Fe and FeSn, at 1.7 and 2.6 times the measured."}, "notes": ["BoltzTraP2 interpolated the bands from 3570 irreducible k-points. The sums over the Fermi surface are at 300 K, without spin–orbit coupling. The plasma frequency is Drude's, unscreened. All electrons are taken to have one mean free path λ, which isn't calculated. Correlations that make electrons heavier are left out."], "values": {"plasma_frequency_eV": 3.52, "rms_fermi_velocity_1e5_m_per_s": 6.21, "resistivity_times_mean_free_path_1e-16_ohm_m2": 26.6, "lowest_plasma_frequency_eV": 2.59, "highest_plasma_frequency_eV": 3.9, "resistivity_times_mean_free_path_along_best_axis_1e-16_ohm_m2": 21.7, "resistivity_times_mean_free_path_along_worst_axis_1e-16_ohm_m2": 48.7}, "structure": {"cell": {"a": 4.829, "c": 10.867}, "sites": [["Ba", "2g", 0, 0.5, 0.248], ["Au", "1a", 0, 0, 0], ["Au", "1b", 0.5, 0.5, 0], ["Au", "2g", 0, 0.5, 0.6181], ["Ge", "1c", 0.5, 0.5, 0.5], ["Sb", "1d", 0, 0, 0.5], ["Sb", "2g", 0, 0.5, 0.8694]], "relaxed_in": "r²SCAN+rVV10", "starting_structure": "a calculated one from the Alexandria database"}, "ground_state": {"method": "r²SCAN+rVV10", "program": "dft", "energy_above_hull_meV_per_atom": 15, "magnetic_order": "none"}, "notes_on_the_results": {"notes": ["The plasma frequency is 3.90 eV in the ab plane and 2.59 along c, with a root mean square of 3.52. On their own k-mesh, these sums have 0.31 states per eV and atom at the Fermi level.", "The resistivity times λ is 21.7 × 10⁻¹⁶ Ω m² in the ab plane and 48.7 along c, with a harmonic mean of 26.6."]}, "run_times": {"this_property": ["r²SCAN+rVV10 single point with band energies, 14 runs (10 atoms, 192 k-points): from 13 s (bands at 40 k-points) to 68 s (bands at 1,190 k-points) on 16 vCPUs (AMD EPYC), summing to 9.6 min.", "BoltzTraP2, band interpolation and Boltzmann transport, 5 runs (10 atoms, 6 bands): from 5 s (92 irreducible k-points) to 23 s (1,350 irreducible k-points) on 4 vCPUs (AMD EPYC), summing to 51 s.", "BoltzTraP2, band interpolation and Boltzmann transport (10 atoms, 6 bands, 3,570 irreducible k-points): 83 s on 32 vCPUs (Intel Xeon).", "Together these used 3.4 vCPU-hours."]}}